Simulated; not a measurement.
{"formula": "Sc3GeN", "space_group": "Cmcm", "property": "electron–phonon coupling and superconductivity", "method": {"name": "Harmonic phonons and their coupling to the electrons by linear response in r²SCAN, without spin–orbit coupling, and then the isotropic Eliashberg equations, with an assumed μ* of 0.13, the conventional value (arXiv:cond-mat/9604124), which we take at the phonons' root mean square energy", "program": "dft", "known_error": "In our tests on 39 superconductors it gave 0.3 to 5.5 times the measured transition temperature, and typically 1.3 times, on 20 its λ was typically 1.5 times the value inferred from experiment, and a few metals that hardly superconduct, or don't, got transitions of up to 12 K."}, "notes": ["The mesh of phonons stands for a supercell 11 Å wide. The electrons' smearing of 0.4 eV, with which the phonons were calculated, can hide a weak charge-density wave. For the sums over the Fermi surface, the phonons and their coupling were interpolated onto a much denser mesh.", "The anisotropic transition temperature is from equations that let the gap vary over the Fermi surface, and follow the density of states away from the Fermi level.", "A transition temperature of zero means that none was found down to 0.1 K."], "caution": "Some of these results are doubtful; see the notes after them.", "values": {"electron_phonon_coupling_lambda": 0.31, "lambda_by_the_element_that_moves": {"Sc": 0.17, "Ge": 0.1, "N": 0.03}, "three_lowest_branches_share_of_lambda_percent": 24, "most_strongly_coupled_share_of_the_zone_that_gives_half_of_lambda_percent": 40, "superconducting_temperature_K": 0.0, "superconducting_temperature_at_other_mu_star_K": {"0.10": 0.13, "0.16": 0}, "superconducting_temperature_anisotropic_K": 0.14, "sommerfeld_coefficient_with_phonon_enhancement_mJ_per_K2_per_mol_of_formula_units": 8.0, "states_of_both_spins_at_fermi_level_per_eV_per_atom": 0.52, "plasma_energy_eV": 3.4, "root_mean_square_fermi_speed_1e6_m_per_s": 0.38, "coupling_weighted_logarithmic_mean_phonon_energy_meV": 22, "coupling_weighted_root_mean_square_phonon_energy_meV": 28, "lambda_times_mean_square_phonon_energy_meV2": 240, "phonon_energy_below_which_half_of_lambda_lies_meV": 23, "highest_phonon_energy_meV": 61}, "structure": {"cell": {"a": 3.371, "b": 11.435, "c": 8.673}, "sites": [["Sc", "4c", 0, 0.0463, 0.25], ["Sc", "8f", 0, 0.3758, 0.0466], ["Ge", "4c", 0, 0.7464, 0.25], ["N", "4a", 0, 0, 0]], "relaxed_in": "r²SCAN", "starting_structure": "a calculated one from the Alexandria database"}, "ground_state": {"method": "r²SCAN", "program": "dft", "energy_above_hull_meV_per_atom": 69, "magnetic_order": "none"}, "notes_on_the_results": {"notes": ["The density of states is averaged over much less than 0.1 eV, and a mean over that range differs from it.", "With an eighth of the points on the mesh for the Fermi surface, λ comes out within 1%. The full mesh's density of states is within 3% of the converged one. The phonons' own mesh wasn't refined. At q = (0, 0, 0.5), q = (0, 1, 0), q = (0.5, 0.5, 0) and q = (0.5, 0.5, 0.5) in the reciprocal axes of the cell that is given, where a distortion would double the primitive cell, the phonons are merely interpolated, so an instability there could be missed."]}, "run_times": {"this_property": ["r²SCAN single point, 2 runs (10 atoms): 6 s (81 k-points) and 52 s (576 k-points) on 4 vCPUs (Intel Xeon).", "r²SCAN relaxation (10 atoms, 288 k-points, 4 steps): 8 s on 16 vCPUs (Intel Xeon).", "r²SCAN DFPT electron–phonon coupling with its ground state, Boltzmann resistivity and Eliashberg equations (10 atoms, 270 k-points, 10-point q-mesh, 5,120-point fine k- and q-mesh): 65 min on 60 vCPUs (Intel Xeon).", "Together these used 65 vCPU-hours."]}}